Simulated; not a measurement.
{"formula": "PbO", "space_group": "Pbcm", "property": "point defect", "of": {"defect": "Co on Pb's site"}, "method": {"name": "HSE06 supercell at one k-point, with the atoms held where r²SCAN+rVV10 left them after a search in PBEsol, and corrected for its size", "program": "VASP 6.6.1, with our DFT code for the band gap and the permittivities, and pydefect 0.10.1 for the correction", "known_error": "Twelve levels of V to Ni in five semiconductors, none an oxide or halide, lay 0.2 eV too near the valence band on average and up to 0.75."}, "notes": ["Charges from +3 to −3 were calculated, in a supercell of 64 atoms whose images lie 11.1 Å apart. There, at one mean-value k-point, away from Γ, VASP relaxed 37 defect structures with PBEsol, and then, with r²SCAN+rVV10, the best at each charge that the defect held. A relaxation stops, often at its first step in the second functional, once it is predicted to gain under 4 meV more in the first or 8 meV in the second, and that gain is counted. One that runs out of steps may have up to 50 meV left. The size correction (after Kumagai and Oba) uses a static permittivity of 9 to over 200 by axis.", "In such a compound of Pb, HSE06's gap may be too wide as well as too narrow, and the levels' depths err with it.", "The remaining notes are on the crystal's structure and ground state.", "The gap in r²SCAN+rVV10 is typically 20 to 30% too narrow, by our tests.", "With spin–orbit coupling a gap in r²SCAN+rVV10 is usually too narrow, so it needn't be nearer the real one than the gap without."], "caution": "Some of these results are doubtful; see the notes after them.", "values": {"host_band_gap_eV": 2.96, "stable_charges": [2, 1, 0], "transition_levels": [{"charges": "+2/+1", "above_valence_band_eV": 0.18, "below_conduction_band_eV": 2.78}, {"charges": "+1/0", "above_valence_band_eV": 1.23, "below_conduction_band_eV": 1.73}]}, "structure": {"cell": {"a": 5.93, "b": 5.509, "c": 4.706}, "sites": [["Pb", "4d", 0.2298, 0.0109, 0.25], ["O", "4d", 0.1329, 0.407, 0.25]], "relaxed_in": "r²SCAN+rVV10", "starting_structure": "a measured one from the Crystallography Open Database"}, "ground_state": {"method": "r²SCAN+rVV10", "program": "our DFT code", "energy_above_hull_meV_per_atom": 0, "magnetic_order": "none"}, "notes_on_the_results": {"notes": ["VASP then ran HSE06 on five of the defect's structures and on the perfect cell, with the atoms held. Those are the states that were stable in r²SCAN or might become so, and the hybrid hasn't tested any other charge. The valence-band top is the perfect cell's highest level, moved by r²SCAN's step from its k-point to the true top, and the gap of 3.0 eV is HSE06's by our DFT code. These values leave out spin–orbit coupling, which narrows the ground state's gap by 0.12 eV.", "As the Fermi level rises through the gap, the defect's charge goes from +2 to +1, then 0. (+2/+1) lies 0.18 eV above the valence-band top and 2.78 eV below the conduction-band bottom. (+1/0) lies 1.23 eV above the valence-band top and 1.73 eV below the conduction-band bottom. No negative state was found to be stable in the gap (though the crossing (0/−1) lies only 0.37 eV inside the conduction band).", "Counting from the valence-band top, the study from r²SCAN+rVV10's energies, in the same gap, has (+2/+1) at 0.72 eV; (+1/0) at 1.62 eV; (0/−1) at 2.87 eV.", "At a charge of +1, with two unpaired electrons and 94% of the atoms' spin on one Co, it has 4 O at 1.83 Å, where Pb had 4 O at 2.23 to 2.46 Å, and lies 1.0 Å off the site. At a charge of 0, with three unpaired electrons and 92% of the atoms' spin on one Co, it has 4 O at 1.96 to 2.00 Å, where Pb had 4 O at 2.23 to 2.46 Å, and lies 0.8 Å off the site. At a charge of +2, with three unpaired electrons and 79% of the atoms' spin on one Co, it has 4 O at 1.77 to 1.80 Å, where Pb had 4 O at 2.23 to 2.46 Å, and lies 1.1 Å off the site.", "At a charge of −1, HSE06 leaves a force of 0.8 eV/Å, net of any in the perfect cell, on an atom of a localised state that misses being stable by 0.37 eV, so that state might gain up to some tenths of an eV by relaxing.", "Where Co has a partly filled d or f shell, its levels are less sure, since its structures and spins are r²SCAN's, and a hybrid too can misplace such a shell. That near the valence-band top, and at so high a charge, (+2/+1) may not lie in the gap at all, given the error of the correction for the cell's size.", "Places off the site weren't searched at a charge of +1, and so small an ion may lie lower at one. Only the nearest neighbours are listed, so longer bonds may be left out."]}, "run_times": {"this_property": ["Our DFT code, r²SCAN single point, 2 runs (8 atoms): 4 s (240 k-points) and 5 s (72 k-points) on 4 vCPUs (AMD EPYC 9R45).", "Our DFT code, r²SCAN single point with band energies, 5 runs (8 atoms): from 4 s (72 k-points, bands at 15 k-points) to 12 s (72 k-points, bands at 49 k-points) on 4 vCPUs, summing to 36 s.", "Our DFT code, HSE06 single point with band energies (8 atoms, 64 k-points, bands at 5 k-points): 53 s on 16 vCPUs (AMD EPYC).", "Our DFT code, r²SCAN DFPT Γ-point phonons, permittivity and Born charges with their ground state (8 atoms, 96 k-points, further k-points of its own for the field's response): 20 s on 16 vCPUs (AMD EPYC).", "Our DFT code, r²SCAN DFPT Γ-point phonons with their ground state (8 atoms, 384 k-points): 33 s on 16 vCPUs (AMD EPYC).", "pydefect, finite-size charge corrections, 44 runs: 2 to 4 s each on 4 vCPUs, summing to 2.4 min.", "Its runs, timed or not, include those on the perfect crystal, and the semilocal search for the defect's structures."]}}